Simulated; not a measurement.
{"subject": "Segregation of Ti in place of Si to the (114)[1-10] symmetric tilt boundary of MoSi2 (C11b)", "series": ["Guests in place of Si at the (114)[1-10] symmetric tilt boundary of MoSi2 (C11b), in which the guest changes", "Ti in place of Si at the grain boundaries of MoSi2 (C11b), in which the boundary changes"], "method": "Plane-wave PAW r²SCAN, at a cutoff of 450 eV, with no spin–orbit coupling, zero-point energy or entropy. The periodic cell has 144 sites and one guest for every 0.81 nm² of the boundary, 9.1 Å from its images. Its size is fixed, and its second boundary, whose atoms are held, is 12.0 Å away. The learned potential PET-MAD proposed forms at the boundary from 63 starts. r²SCAN relaxed 6 of those forms, mostly the likeliest to be lowest. The perfect crystal, in a cell of 81 sites, was searched likewise. Throughout, the perfect crystal included, the guest replaces one Si atom. It may prefer another sort of site, which isn't compared here. A guest beside a vacancy wasn't tried, and a large one may lie lower there. Relaxations ran to 0.015 eV/Å, looser than the program's default, on 4 k-points with a Gaussian smearing of 0.25 eV. Each energy is a single point on 29 k-points, at a smearing of 0.15 eV, with a search for lower electronic states, extrapolated to no smearing. In those the program solves a few k-points and interpolates to the rest, which isn't its default, and the search's trials take a coarser mesh. The other cells' meshes are about as dense. The other methods are such single points on r²SCAN's lowest structures, scaled to their own volume of MoSi2: PBEsol (330 eV, lengths × 0.9978) and RPBE (330 eV, lengths × 1.0101). Neighbours are an element's atoms up to 1.25 times as far as its nearest. A segregation energy is a form's energy less that of the guest's lowest form in the perfect crystal, so a negative one means that the boundary binds it. The perfect crystal's lowest form was also relaxed in r²SCAN in a cell of 432 sites. That changes its lowest energy by -0.02 eV in r²SCAN, -0.01 eV in PBEsol and -0.01 eV in RPBE, and the segregation energies count from there. Whether the guest would dissolve or precipitate isn't tested.", "known_errors": "In our tests on 6 cases in conducting compounds, twice the area moved the lowest segregation energy by 0.03 eV on average (3% of the mean size, and at most 0.05 eV), and the change in the work of separation by 0.02 eV on average (2% of the mean size, and at most 0.03 eV). Harder searches on other potentials found a form over 0.05 eV lower, in the bulk or at the boundary, in 1 of 20 random cases, and on the faces in 1 of 20. The wider cells were of NiAl, RuAl and TiN, the searches were in those, ZrN and TaN, and neither had a silicide or an antisite. In MoSi2 and WSi2 a defect's energy can converge slowly with the cell's size. So a weak binding's sign may differ at a lower coverage. ", "lab_check": "Too few measurements could be compared to pass or fail our segregation energies in conducting compounds. Against the only one, a loosely measured free energy in NiAl, r²SCAN bound the guest too strongly, by 438% of the measured size.", "clean_boundary": {"method": "r²SCAN", "crystal": "C11b", "disorientation_deg": 81.73, "energy_J_m2": 1.927, "excess_volume_A": 0.18, "work_of_separation_J_m2": 3.55, "roomiest_hole_radius_A": 2.0, "roomiest_hole_radius_in_the_bulk_A": 1.73, "repeat_in_coincidence_cells": 1, "found_by": "A search of 1,201 trials on interatomic potentials, ranked by the learned PET-MAD, varied the grains' slide, the boundary's number of atoms and its repeat, at the crystal's composition. r²SCAN relaxed the lowest candidates, and this is the lowest of those that ended soundly, or the simplest that ties with it."}, "in_the_perfect_crystal": [{"form": "in place of Si", "r²SCAN": {"site_without_the_guest": {"neighbours": "9 Si at a mean 2.88 Å and 5 Mo at a mean 2.60 Å", "Voronoi_volume_A3": 13.4}, "guest_to_neighbours_A": {"Si": [2.61, 2.66, 2.66, 2.66, 2.66, 3.17, 3.17, 3.17, 3.17], "Mo": [2.63, 2.66, 2.66, 2.66, 2.66]}, "guest_Voronoi_volume_A3": 13.9, "largest_move_of_the_host_A": 0.05, "guest_Bader_charge_e": 1.32, "guest_Hirshfeld_moment_muB": 0.0}, "PBEsol": {"guest_Hirshfeld_moment_muB": 0.0}, "RPBE": {"guest_Hirshfeld_moment_muB": 0.0}}], "at_the_boundary": [{"form": "in place of Si, 0.6 Å from the plane (the roomiest site)", "such_places_per_nm2": 3.69, "r²SCAN": {"site_without_the_guest": {"neighbours": "3 Si at a mean 2.56 Å and 5 Mo at a mean 2.65 Å", "Voronoi_volume_A3": 14.9}, "guest_off_that_site_A": 0.67, "guest_to_neighbours_A": {"Si": [2.45, 2.62, 2.68, 2.8, 2.89, 3.04, 3.06], "Mo": [2.62, 2.64, 3.0, 3.01]}, "guest_Voronoi_volume_A3": 15.9, "largest_move_of_the_host_A": 0.26, "guest_Bader_charge_e": 1.25, "guest_Hirshfeld_moment_muB": 0.0, "segregation_energy_eV": -1.49}, "PBEsol": {"guest_Hirshfeld_moment_muB": 0.0}, "RPBE": {"guest_Hirshfeld_moment_muB": 0.0}}, {"form": "in place of Si, 0.2 Å from the plane", "such_places_per_nm2": 3.69, "r²SCAN": {"site_without_the_guest": {"neighbours": "5 Si at a mean 2.47 Å and 3 Mo at a mean 2.55 Å", "Voronoi_volume_A3": 13.2}, "guest_to_neighbours_A": {"Si": [2.32, 2.47, 2.5, 2.57, 2.61], "Mo": [2.57, 2.73, 2.74, 3.03]}, "guest_Voronoi_volume_A3": 14.2, "largest_move_of_the_host_A": 0.25, "guest_Bader_charge_e": 1.16, "guest_Hirshfeld_moment_muB": 0.0, "segregation_energy_eV": -1.09}}, {"form": "in place of Si, 1.7 Å from the plane (the tightest site)", "such_places_per_nm2": 3.69, "r²SCAN": {"site_without_the_guest": {"neighbours": "5 Si at a mean 2.57 Å and 5 Mo at a mean 2.61 Å", "Voronoi_volume_A3": 13.1}, "guest_to_neighbours_A": {"Si": [2.43, 2.52, 2.61, 2.62, 2.72, 3.0], "Mo": [2.56, 2.6, 2.71, 2.72, 2.81]}, "guest_Voronoi_volume_A3": 13.7, "largest_move_of_the_host_A": 0.13, "guest_Bader_charge_e": 1.23, "guest_Hirshfeld_moment_muB": 0.0, "segregation_energy_eV": -0.52}}, {"form": "in place of Si, 2.6 Å from the plane", "such_places_per_nm2": 3.69, "r²SCAN": {"site_without_the_guest": {"neighbours": "5 Si at a mean 2.58 Å and 5 Mo at a mean 2.61 Å", "Voronoi_volume_A3": 13.2}, "guest_to_neighbours_A": {"Si": [2.6, 2.62, 2.63, 2.65, 2.67, 3.06, 3.13], "Mo": [2.6, 2.66, 2.67, 2.69, 2.73]}, "guest_Voronoi_volume_A3": 13.9, "largest_move_of_the_host_A": 0.17, "guest_Bader_charge_e": 1.28, "guest_Hirshfeld_moment_muB": 0.0, "segregation_energy_eV": -0.42}}, {"form": "in place of Si, 1.6 Å from the plane", "such_places_per_nm2": 3.69, "r²SCAN": {"site_without_the_guest": {"neighbours": "6 Si at a mean 2.61 Å and 4 Mo at a mean 2.60 Å", "Voronoi_volume_A3": 13.4}, "guest_to_neighbours_A": {"Si": [2.46, 2.56, 2.58, 2.64, 2.71, 2.87, 2.89], "Mo": [2.59, 2.65, 2.68, 2.77]}, "guest_Voronoi_volume_A3": 14.0, "largest_move_of_the_host_A": 0.17, "guest_Bader_charge_e": 1.24, "guest_Hirshfeld_moment_muB": 0.0, "segregation_energy_eV": -0.29}}, {"form": "in place of Si, 3.0 Å from the plane", "such_places_per_nm2": 3.69, "r²SCAN": {"site_without_the_guest": {"neighbours": "5 Mo at a mean 2.62 Å and 9 Si at a mean 2.86 Å", "Voronoi_volume_A3": 13.4}, "guest_to_neighbours_A": {"Si": [2.6, 2.64, 2.65, 2.68, 2.7, 2.98, 3.12, 3.13, 3.23], "Mo": [2.65, 2.66, 2.66, 2.66, 2.73]}, "guest_Voronoi_volume_A3": 13.9, "largest_move_of_the_host_A": 0.11, "guest_Bader_charge_e": 1.31, "guest_Hirshfeld_moment_muB": 0.0, "segregation_energy_eV": -0.26}}], "lowest_form": {"segregation_energy_eV": {"r²SCAN": -1.49, "PBEsol": -1.48, "RPBE": -1.4}, "agreement": "The methods agree on the sign. In r²SCAN, PBEsol and RPBE the boundary binds the guest. They span 0.09 eV, or 6% of the largest."}, "cohesion": {"method": "The cell is parted at the weakest cut that was found for the clean boundary (others may be as weak) by 13 Å of vacuum, with a dipole correction, and relaxed. The change in the work of separation is the guest's energy on the faces less that in its lowest form at the boundary (Rice and Wang's measure), so a positive one strengthens it and a negative one embrittles it. This is ideal brittle parting, with no plasticity, and it matters only as far as the guest gathers there. r²SCAN relaxed 3 of the potential's forms on the faces.", "lab_check": "Too few measurements could be compared to pass or fail our changes to cohesion in conducting compounds. r²SCAN had the right sign for 0 of 2 guests that mechanical tests find to strengthen NiAl's boundaries, or for 2 of 2 with the guest left where the cut finds it. No other compound was checked.", "doubts": ["Some of these results are doubtful; see the notes after them."], "with_the_guest_in_its_lowest_form_on_or_just_under_either_face": {"form": "in place of Si, 0.7 Å beneath the outermost plane of a face that ends in Mo and Si, though open to the vacuum", "r²SCAN": {"site_without_the_guest": {"neighbours": "4 Si at a mean 2.63 Å and 4 Mo at a mean 2.58 Å"}, "guest_off_that_site_A": 0.41, "guest_to_neighbours_A": {"Si": [2.55, 2.73, 2.73, 2.8, 3.06, 3.06], "Mo": [2.67, 2.76, 2.76, 2.87]}, "largest_move_of_the_host_A": 0.62, "guest_Bader_charge_e": 1.18, "guest_Hirshfeld_moment_muB": 0.17, "change_in_work_function_eV": 0.09, "segregation_energy_eV": -1.1}, "PBEsol": {"guest_Hirshfeld_moment_muB": 0.0}, "RPBE": {"guest_Hirshfeld_moment_muB": 0.01}, "change_in_work_of_separation_eV_per_guest": {"r²SCAN": 0.39, "PBEsol": 0.42, "RPBE": 0.42}, "at_this_coverage": {"r²SCAN": {"J_m2": 0.08, "percent_of_the_clean_work": 2.2}}, "agreement": "The methods agree on the sign. In r²SCAN, PBEsol and RPBE it raises the work of separation of the boundary. They span 0.03 eV, or 7% of the largest."}, "with_the_guest_left_where_that_cut_finds_it": "the same form", "notes_on_the_results": {"doubts": ["In r²SCAN, on the faces, the cell without the guest is magnetic, which may be an artefact.", "So its faces are metastable, and the value of a guest that disturbs them is unsure by up to about 0.4 eV."]}}, "structure": {"about": "The lowest form at the boundary, relaxed in r²SCAN, in Å, from the guest outwards. The boundary is normal to z.", "cell": [[6.792, -5.982, 0.0], [6.792, 5.982, 0.0], [0.0, 0.0, 24.034]], "atoms": "Ti 0.00 0.00 0.00; Si 2.34 -0.68 -0.23; Mo -1.46 1.21 -1.80; Si 0.61 -2.31 1.08; Mo -1.85 1.22 1.43; Si -2.56 -0.60 -0.54; Si 0.79 -2.34 -1.31; Si -1.73 -1.32 1.91; Mo 0.60 2.94 -0.13; Mo 0.51 -0.53 2.92; Si -1.33 -1.45 -2.32; Si 0.47 1.96 2.30; Si 0.84 1.90 -2.59; Mo 2.75 1.20 1.45; Mo 0.85 -0.59 -3.20; Mo -1.62 -2.97 -0.13; Si 2.83 -1.38 2.00; Mo 3.14 1.12 -1.72; Si 3.16 -1.43 -2.29; Si -1.57 3.62 -1.36; Si -1.71 3.71 1.03; Si -1.77 0.34 3.88; Mo 2.99 -3.08 -0.14; Si -4.25 0.48 0.46; Si -1.41 0.28 -4.18; Si 0.47 -3.09 3.46; Si -4.02 -2.29 1.05; Si 2.75 0.34 3.88; Si -3.92 -2.46 -1.34; Si -1.75 2.89 3.44; Si -1.40 2.82 -3.75; Si 4.87 0.51 0.34; Mo -3.67 -0.62 -3.20; Si -3.71 1.92 -2.64; Si -1.80 -3.93 2.40; Si 0.85 -3.17 -3.71; Mo -4.04 -0.52 2.90; Mo 0.43 -4.77 1.47; Si 0.52 4.59 1.97; Si -1.40 -4.08 -2.60; Si 0.49 1.21 4.88; Si -4.04 2.04 2.42; Mo 0.88 -4.81 -1.72; Si 0.88 4.57 -2.30; Si 3.13 0.27 -4.16; Mo -1.79 -2.21 4.38; Si 2.74 2.88 3.43; Si 0.87 1.12 -5.16; Si -0.05 5.35 -0.30; Mo -1.40 -2.32 -4.67; Si 0.48 -1.36 5.36; Si 3.13 2.80 -3.72; Mo 2.75 -2.23 4.40; Mo 0.49 3.76 4.38; Mo 5.03 -0.52 2.92; Si 0.86 -1.45 -5.63; Mo 0.87 3.67 -4.67; Mo 3.11 -2.32 -4.68; Mo 5.38 -0.60 -3.24; Si -3.67 1.12 -5.17; Mo -1.78 2.05 5.86; Si -4.04 1.20 4.90; Mo -1.40 1.96 -6.17; Si -1.79 -0.52 6.39; Mo 2.74 2.05 5.86; Si -1.39 -0.61 -6.66; Si -4.05 -1.37 5.37; Si -3.66 -1.46 -5.63; Si 2.74 -0.52 6.39; Mo 0.48 -3.93 5.87; Si 5.01 1.21 4.90; Mo 3.13 1.96 -6.16; Si -5.93 0.28 -4.16; Si -1.40 4.54 -5.64; Mo 0.48 0.36 7.35; Si 3.13 -0.61 -6.66; Mo 0.87 -4.02 -6.16; Si -6.30 0.34 3.89; Si 0.48 2.89 6.86; Si 5.01 -1.37 5.36; Si 5.40 1.12 -5.16; Mo 0.88 0.24 -7.64; Si 0.87 2.80 -7.13; Si -1.79 -3.08 6.86; Si -1.39 -3.18 -7.13; Si 2.74 -3.09 6.87; Si 0.47 -2.23 7.86; Mo -4.05 0.36 7.35; Si 3.13 -3.18 -7.13; Si 0.48 5.46 6.39; Mo -3.65 0.24 -7.64; Si 0.87 -2.32 -8.14; Si -1.79 1.22 8.30; Si -1.39 1.11 -8.59; Si 2.73 1.22 8.30; Si -1.79 3.75 7.86; Mo 5.01 0.36 7.35; Si -5.92 -0.61 -6.66; Si -1.40 3.66 -8.15; Mo -1.78 -1.35 8.80; Si -4.05 -2.24 7.86; Si 3.14 1.11 -8.58; Si -3.66 -2.32 -8.14; Mo 2.75 -1.35 8.80; Mo -1.39 -1.47 -9.12; Mo 5.40 0.24 -7.64; Si 0.47 -4.77 8.30; Si 0.47 2.13 9.41; Si 0.44 -0.53 9.72; Mo 3.14 -1.46 -9.12; Si 0.89 1.96 -9.62; Si 0.87 -4.87 -8.58; Mo 0.48 4.63 8.80; Si 0.84 -0.63 -10.07; Mo 0.87 4.52 -9.12; Si -1.80 -3.86 9.41; Si -4.06 2.13 9.41; Si -3.64 1.96 -9.62; Si -1.38 -4.02 -9.62; Si -4.09 -0.53 9.72; Si -3.68 -0.63 -10.07; Mo 0.44 -3.11 10.29; Si -1.59 0.44 10.68; Mo -1.82 2.87 10.29; Si 4.96 -0.53 9.72; Mo -1.35 2.79 -10.57; Mo 2.70 2.87 10.29; Si -1.40 0.28 -10.98; Mo 0.92 -3.19 -10.57; Si 2.94 0.44 10.68; Mo 3.18 2.79 -10.57; Si 3.13 0.28 -10.98; Si 5.37 -0.63 -10.08; Si 1.48 -1.34 11.65; Mo 0.73 1.05 11.90; Si -1.20 -2.46 -11.65; Si -3.05 -1.34 11.65; Si 1.07 3.52 -11.65; Si -6.11 0.44 10.68; Si 3.33 -2.46 -11.65; Si -5.93 0.28 -10.98; Mo -3.80 1.05 11.90; Si -0.78 4.64 11.65; Mo 5.26 1.05 11.90"}, "run_times": ["relaxations with the learned potential PET-MAD, which propose the guest's sites, 3 runs (81 to 144 atoms): 58 to 305 s each on 16 vCPUs (AMD EPYC, Intel Xeon).", "r²SCAN relaxation, 12 runs (81 to 144 atoms): 65 to 983 s each on 8 vCPUs (AMD EPYC, Intel Xeon).", "r²SCAN single point, with a search for lower electronic states, in the DFT code, 4 runs (81 atoms): 231 to 336 s each on 8 vCPUs (AMD EPYC).", "PBEsol stresses of the perfect crystal, for its lattice, in the DFT code (3 atoms): 20 s on 16 vCPUs (AMD EPYC).", "PBEsol single point, with a search for lower electronic states, in the DFT code, 4 runs (81 atoms): 110 to 169 s each on 8 vCPUs (AMD EPYC).", "RPBE stresses of the perfect crystal, for its lattice, in the DFT code (3 atoms): 19 s on 16 vCPUs (AMD EPYC).", "RPBE single point, with a search for lower electronic states, in the DFT code, 4 runs (81 atoms): 131 to 141 s each on 8 vCPUs (AMD EPYC).", "r²SCAN single point, with a search for lower electronic states, in the DFT code, 5 runs (144 to 432 atoms): 26 to 80 s each on one H100.", "r²SCAN single point, with a search for lower electronic states, in the DFT code, 6 runs (144 atoms): 365 to 528 s each on 16 vCPUs (AMD EPYC, Intel Xeon, Intel Xeon 6975P-C).", "PBEsol single point, with a search for lower electronic states, in the DFT code, 4 runs (144 atoms): 152 to 662 s each on 16 vCPUs (AMD EPYC, Intel Xeon).", "RPBE single point, with a search for lower electronic states, in the DFT code, 4 runs (144 atoms): 146 to 2,013 s each on 16 vCPUs (AMD EPYC, AMD EPYC 9755, Intel Xeon).", "r²SCAN relaxation, in which at least one calculation stopped for want of memory, 4 runs: 952 to 1,528 s each on 8 vCPUs (AMD EPYC, Intel Xeon).", "r²SCAN relaxation, 4 runs (144 atoms): 661 to 1,159 s each on 16 vCPUs (AMD EPYC, Intel Xeon).", "rev-vdW-DF2 stresses of the perfect crystal, for its lattice, in the DFT code (3 atoms): 36 s on 16 vCPUs (Intel Xeon).", "rev-vdW-DF2 single point, with a search for lower electronic states, in the DFT code, 2 runs (81 atoms): 227 to 442 s each on 8 vCPUs (AMD EPYC, Intel Xeon).", "r²SCAN relaxation (432 atoms): 16 s on one H100.", "PBEsol single point, with a search for lower electronic states, in the DFT code, 2 runs (432 atoms): 28 s each on one H100.", "RPBE single point, with a search for lower electronic states, in the DFT code, 2 runs (432 atoms): 21 to 31 s each on one H100.", "rev-vdW-DF2 single point, with a search for lower electronic states, in the DFT code, 2 runs (432 atoms): 24 to 33 s each on one H100."]}